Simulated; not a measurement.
{"formula": "Ca5Pt4", "space_group": "C2/m", "property": "relaxed structure and formation energy", "method": {"name": "r²SCAN", "program": "our DFT code", "known_error": "On alloys and other crystals with few anions or none in our tests, it missed measured formation enthalpies by 0.05 eV per atom and volumes by 1.5% on average. Its competing phases and elements may have used any of our builds. Put on one zero, their energies agreed within 0.13 meV per atom in nine of ten, but about one magnetic run in fifty ended in another state."}, "notes": ["A learned potential took the relaxation's first steps, and DFT finished it. No distortion of lower symmetry was looked for, except any that an order of spins or orbitals brings, so the crystal may be unstable against one.", "The values with spin–orbit coupling rest on a further run, with no atom moved. All the others leave it out. In our tests on six compounds, our DFT code and VASP differed by 0.01 eV per atom on average in the coupling's effect on the formation energy.", "The hull is built from a list of measured and predicted phases of these elements, in the same method. Most of those were relaxed by a learned potential and then loosely by DFT, which in a few left the potential's cell as it was.", "In our tests the cohesive energies of 22 transition metals missed by 0.4 eV per atom on average, and a compound carries its elements' errors in proportion.", "The states at the Fermi level are averaged over about 0.1 eV.", "A label such as Ca1 counts that element's sites, in the structure's order.", "The formation energy is relative to fcc Ca and fcc Pt."], "values": {"formation_energy_eV_per_atom": -0.911, "energy_above_hull_meV_per_atom": 28, "cohesive_energy_eV_per_atom": 4.59, "band_gap_eV": 0.0, "states_at_fermi_level_per_eV_per_atom": 0.27, "unenhanced_sommerfeld_coefficient_mJ_per_K2_per_mol_of_atoms": 0.64, "density_g_per_cm3": 7.58, "volume_Å3_per_atom": 23.88, "magnetic_order": "none", "formation_energy_with_spin_orbit_eV_per_atom": -0.867, "band_gap_with_spin_orbit_eV": 0.0, "states_at_fermi_level_with_spin_orbit_per_eV_per_atom": 0.28, "dimensions_of_bonding": 3, "is_polar": false, "nearest_neighbours_Å": {"Pt–Pt": 2.65, "Ca–Pt": 2.83}, "neighbours": {"Ca1": "4 Pt at 2.83 Å and 8 Ca (4 at 3.38, 2 at 3.69 and 2 at 3.76 Å)", "Ca2": "7 Pt at 3.02 to 3.26 Å and 7 Ca at 3.56 to 3.84 Å", "Ca3": "6 Pt at 2.97 to 3.19 Å and 6 Ca at 3.38 to 3.84 Å", "Pt1": "2 Pt at 2.65 and 2.67 Å (112° apart) and 7 Ca at 2.97 to 3.13 Å", "Pt2": "1 Pt at 2.65 Å and 8 Ca at 2.83 to 3.26 Å"}, "lowest_mixture_of_other_formulas": [{"formula": "Ca3Pt2", "space_group": "R-3", "share_of_atoms": 0.556, "formation_energy_eV_per_atom": -0.911, "structure_is_from": "the Materials Project"}, {"formula": "CaPt", "space_group": "P6_3/mmc", "share_of_atoms": 0.444, "formation_energy_eV_per_atom": -0.971, "structure_is_by_analogy": true}], "energy_above_that_mixture_meV_per_atom": 26}, "structure": {"cell": {"a": 10.578, "b": 4.31, "c": 10.181, "beta": 112.21}, "sites": [["Ca", "2a", 0, 0, 0], ["Ca", "4i", 0.1069, 0, 0.3969], ["Ca", "4i", 0.247, 0, 0.8239], ["Pt", "4i", 0.387, 0, 0.3822], ["Pt", "4i", 0.4444, 0, 0.1502]], "relaxed_in": "r²SCAN", "before_relaxation": {"source": "a calculated one from the Alexandria database", "space_group": "C2/m", "cell": {"a": 10.64, "b": 4.32, "c": 10.279, "beta": 112.2}, "sites": [["Ca", "2a", 0, 0, 0], ["Ca", "4i", 0.1062, 0, 0.396], ["Ca", "4i", 0.2472, 0, 0.824], ["Pt", "4i", 0.3855, 0, 0.3827], ["Pt", "4i", 0.4448, 0, 0.1508]]}}, "notes_on_the_results": {"notes": ["The crystal lies 28 meV per atom above another structure of this formula, one built by analogy with a form of Eu₅Pt₄, in space group Pnma. That structure has a formation energy of −0.939 eV per atom and 23.5 Å³ per atom, and is listed with 36 atoms in its primitive cell. On its own mesh of k-points, that structure's gap is zero in r²SCAN.", "No lower state came from starting with parallel spins.", "Its electrons could fill whole bands, but these overlap the next by at least 0.89 eV."]}, "run_times": {"relaxation_and_ground_state": ["The learned potential PET-MAD, first guess at the structure, which DFT may not use (9 atoms): 11 s on 4 vCPUs (AMD EPYC).", "Our DFT code, r²SCAN single point, 2 runs (9 atoms): 21 s (180 k-points, light settings) and 25 s (48 k-points, spin-polarised) on 4 vCPUs (Intel Xeon).", "Our DFT code, r²SCAN single point, 3 runs (9 atoms): from 12 s (180 k-points, spin-polarised, light settings) to 13 s (480 k-points) on 16 vCPUs (Intel Xeon), summing to 38 s.", "Our DFT code, r²SCAN relaxation (9 atoms, 200 k-points, 5 steps): 16 s on 16 vCPUs (Intel Xeon).", "Our DFT code, r²SCAN single point with band energies (9 atoms, 240 k-points, bands at 283 k-points): 18 s on 16 vCPUs (Intel Xeon).", "Our DFT code, r²SCAN single point with density of states (9 atoms, 98 k-points, 784-point k-mesh for the density of states): 11 s on 16 vCPUs (Intel Xeon).", "Our DFT code, r²SCAN+SOC single point with density of states (9 atoms, 98 k-points, 784-point k-mesh for the density of states): 60 s on 16 vCPUs (Intel Xeon).", "Together these used 42 vCPU-minutes."]}}